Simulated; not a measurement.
{"series": "Permittivity and gap: rutile TiO₂ with 2 Sc for Ti in 8 formula units, made neutral, in the lowest arrangement found, stress-free", "what_changes": "what makes it neutral", "about": "These values are gathered from the members' own records, and the series may have further members that aren't given here. A pair of members is compared in the methods that have both. The methods disagree on it if two put it in opposite orders, each by more than any stated margin, and it's otherwise too close to tell if one is within that margin. Signs are counted likewise. A percentage is null where the mean size is within the margin. Agreement between methods doesn't show that they're right.", "quantities": [{"quantity": "1000 over the mean static permittivity"}, {"quantity": "the permittivity between fields of ±1 MV/cm along the most polarisable axis", "methods_and_checks": ["DFT in VASP at 0 K, in small ordered cells, from structures that the learned potential PET-MAD proposed. Each functional has its own relaxations. Of the checks against measurements that bear on such cells, r²SCAN+rVV10 passed none and missed 1, as the members' records say. A doped cell is one arrangement in one shape of cell, either of which can decide the sign of a change."], "agreement": {"margin": 6.8, "all methods": {"on_each_pair's_order": {"agree": 28, "disagree": 1, "too_close_to_tell": 7}}}}, {"quantity": "the gap, in eV", "methods_and_checks": ["DFT in VASP at 0 K, in small ordered cells, from structures that the learned potential PET-MAD proposed. Each functional has its own relaxations, but for the hybrids and any G₀W₀, which are on the r²SCAN+rVV10 structures. Of the checks against measurements that bear on such cells, HSE06 passed 1 and missed none, as the members' records say. A doped cell is one arrangement in one shape of cell, either of which can decide the sign of a change."], "agreement": {"margin": 0.02, "all methods": {"on_each_pair's_order": {"agree": 31, "disagree": 4, "too_close_to_tell": 1}}}}]}